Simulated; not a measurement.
{"formula": "InN", "space_group": "P6_3mc", "property": "the elastic constants, and the bulk, shear and Young's moduli", "method": {"name": "small strains, starting from the crystal as relaxed in LAK", "program": "VASP 6.6.1", "run_in": "LAK", "as_run": ["VASP strained the relaxed crystal, in LAK."], "in_general": "The cell is strained slightly along each independent direction, its atoms are relaxed, and the elastic constants are read from the stresses, in the ground state's own method and magnetic order. The moduli are Hill's means for a dense polycrystal at 0 K. They say how a perfect crystal gives at first, and nothing of when it yields or breaks. Our DFT code, VASP or ABINIT gives the forces and stresses, and our own scripts fit the constants to them. Outside our DFT code they also relax the atoms, and they correct VASP's stress for its cutoff."}, "notes": ["VASP strained the relaxed crystal, in LAK."], "structure": {"cell": {"a": 3.589, "c": 5.787}, "sites": [["In", "2b", "1/3", "2/3", 0], ["N", "2b", "1/3", "2/3", 0.3796]], "relaxed_in": "LAK", "starting_structure": "a measured one from the Crystallography Open Database"}, "values": {"bulk_modulus_in_GPa": 134, "shear_modulus_in_GPa": 63, "Young's_modulus_in_GPa": 164}, "notes_on_the_results": {"notes": ["Elastic constants in GPa (atoms relaxed under strains of about 1%, x along a and y in the plane of a and b): C₁₁ = 232, C₁₂ = 99.6, C₁₃ = 80.0, C₃₃ = 222, C₄₄ = 55.1.", "A polycrystal, by Hill's mean: bulk modulus 134 GPa, shear modulus 63.1 GPa, Young's modulus 164 GPa, Poisson's ratio 0.30."]}, "run_times": {"this_calculation": ["The learned potential PET-OMat, finite-difference Hessian to precondition DFT's relaxation, 4 runs (4 atoms): 9 to 11 s each on 4 vCPUs, summing to 40 s.", "VASP, LAK relaxation in a fixed cell for the elastic constants, 2 runs (4 atoms, 5,733 k-points, 3 steps): 2.9 to 3.6 min each on 16 vCPUs.", "VASP, LAK relaxation in a fixed cell for the elastic constants, 2 runs (4 atoms, 5,733 k-points, 5 steps): 23 to 24 min each on 32 vCPUs (AMD EPYC).", "Together these used 27 vCPU-hours."]}}